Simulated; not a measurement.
{"formula": "SrEr2S4", "space_group": "Pnma", "property": "orbital make-up of the electronic states", "method": {"name": "r²SCAN, with Löwdin's projections of the states", "program": "our DFT code", "known_error": "In our tests on 61 crystals, our DFT code and VASP agreed within 0.05 eV on a centre and 1 point on a share nine times in ten, but another choice of orbitals often changes a share by 10 to 60% of itself, and typically moves a centre by 0.1 eV, or by 0.3 for an early metal's d and 0.7 for a metal's p."}, "notes": ["Our DFT code projects the states on free atoms' orbitals, made orthogonal by Löwdin's method, and our own script averages over energy, so counts and shares are approximate.", "A shell's centre is the mean energy of the middle 80% of its filled states, over all its element's atoms, and its marks are the means around their 10% and 90% points. Its count includes its share of the bonds, so a formally empty shell has one too.", "Energies are from the valence-band top, and states are counted down to −17 eV. A shell may have gaps between its marks, so its centre is a mean and needn't be a level. Weight in a distant band can pull a mark far out, and the centre too.", "The shares of the highest filled and the lowest empty state are means over any states that are degenerate with them. Those within 0.3 eV can differ, since a flatter band nearby can outweigh that state.", "The rest of the states lies in shells that aren't named, such as most elements' outer s, or in no orbital, as between the atoms. Most metals' empty p shells aren't projected on, so their neighbours' counts and shares take in part of that weight.", "The empty d shell of Sr is projected on for the shares, and not for the counts.", "The d shells of Sr and Er are wide enough to take in part of the neighbours' states, so their weight in the filled states can be too high.", "The remaining notes are on the crystal's structure and ground state.", "Er is calculated as trivalent, with its 4f electrons held in the core, so their moment and levels are left out. Its PAW file is pslibrary's, regenerated with an added f projector that was set by agreement with VASP.", "The gap in r²SCAN is usually too narrow, but the 4f levels that are left out, above all Pr's and Tb's, can really lie inside a wide gap, and make the real one narrower still."], "values": {"filled_shells": {"Er 5d": {"electrons_per_atom": 1.8, "centre_eV": null, "lower_mark_eV": null, "upper_mark_eV": -1.2}, "S 3p": {"electrons_per_atom": 4.9, "centre_eV": -1.86, "lower_mark_eV": -3.2, "upper_mark_eV": -0.7}}, "shares_within_0.3_eV_of_the_valence_band_top_percent": {"S 3p": 94, "Er 5d": 3, "Sr 4d": 1, "the rest": 2}, "shares_within_0.3_eV_of_the_conduction_band_bottom_percent": {"Er 5d": 60, "Sr 4d": 26, "S 3p": 6, "the rest": 9}, "shares_of_the_highest_filled_state_percent": {"S 3p": 96, "Er 5d": 2, "the rest": 2}, "shares_of_the_lowest_empty_state_percent": {"Er 5d": 59, "Sr 4d": 27, "S 3p": 4, "the rest": 10}}, "structure": {"cell": {"a": 11.975, "b": 3.95, "c": 14.222}, "sites": [["Sr", "4c", 0.2412, 0.25, 0.1627], ["Er", "4c", 0.0649, 0.25, 0.3895], ["Er", "4c", 0.0819, 0.25, 0.8999], ["S", "4c", 0.0867, 0.25, 0.5773], ["S", "4c", 0.2941, 0.25, 0.8288], ["S", "4c", 0.3722, 0.25, 0.5276], ["S", "4c", 0.475, 0.25, 0.2841]], "relaxed_in": "r²SCAN", "starting_structure": "a calculated one from the Materials Project"}, "ground_state": {"method": "r²SCAN", "program": "our DFT code", "energy_above_hull_meV_per_atom": 0, "magnetic_order_without_4f_moments": "none"}, "notes_on_the_results": {"notes": ["Part of Er 5d lies far down, among the s bands, which pull its lower mark down to −11.5 eV, and can pull its centre too, which comes out at −3.47 eV, so neither is given as a value."]}, "run_times": {"this_property": ["Our DFT code, r²SCAN single point with density of states, 2 runs (28 atoms, 63 k-points, 280-point k-mesh for the density of states): 68 s to 1.8 min each on 16 vCPUs (AMD EPYC).", "Of these, the runs added for the analysis of the shells (methods run: r²SCAN) used 29 vCPU-minutes.", "Of these, the runs added for the analysis of the band edges (methods run: r²SCAN) used 18 vCPU-minutes.", "A calculation may also rest on runs that weren't added for it."]}}